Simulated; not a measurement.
{"formula": "KSmGeSe4", "space_group": "P2_1", "property": "effective masses", "method": {"name": "r²SCAN+rVV10 without spin–orbit coupling or phonons, as the bare bands' conductivity masses, averaged over each edge's carriers at 300 K", "program": "Our DFT code and BoltzTraP2 26.3.1", "known_error": "We have no test with 4f electrons in the core, and in our tests against HSE06 with spin–orbit coupling, r²SCAN's mean masses were 8% off for the electrons of 12 semiconductors and 13% off for the holes of nine, which were mostly too light."}, "notes": ["A carrier's mass is the harmonic mean over directions.", "The distance to the next band is the least at one k-point, among the states within 0.1 eV of the edge.", "Real 4f levels, which are left out, can lie within the gap, and then take the place of a band edge.", "Coordinates of k are in the reciprocal axes of the conventional cell.", "The remaining notes are on the crystal's structure and ground state.", "Sm is calculated as trivalent, with its 4f electrons held in the core, so their moment and levels are left out. Its PAW file is pslibrary's, regenerated with an added f projector that was set by agreement with VASP.", "Sm's empty 4f level may really lie below the conduction band, and narrow the gap.", "The gap in r²SCAN+rVV10 is usually too narrow, unless a real 4f level lies inside it."], "values": {"electron_mass_mₑ": 1.2, "electron_masses_by_direction_mₑ": {"along b": 0.49, "at 5° from a": 2.1, "at 5° from the normal to the ab plane": 23}, "electron_density_of_states_mass_mₑ": 3.4, "effective_density_of_conduction_states_at_300_K_per_cm3": 1.6e+20, "conduction_bottom_at": "zone-boundary point k = (0.5, 0, 0)", "distance_to_the_next_conduction_band_eV": 0.25, "hole_mass_mₑ": 0.75, "hole_masses_by_direction_mₑ": {"along b": 0.28, "at 7° from a": 3.1, "at 7° from the normal to the ab plane": 8.7}, "hole_density_of_states_mass_mₑ": 1.6, "effective_density_of_valence_states_at_300_K_per_cm3": 5.3e+19, "valence_top_at": "Γ", "distance_to_the_next_valence_band_eV": 0.08}, "structure": {"cell": {"a": 6.784, "b": 6.999, "c": 8.839, "beta": 107.94}, "sites": [["K", "2a", 0.249, 0, 0.4393], ["Sm", "2a", 0.2693, 0.0051, 0.9466], ["Ge", "2a", 0.2804, 0.472, 0.1801], ["Se", "2a", 0.0696, 0.4095, 0.9189], ["Se", "2a", 0.08, 0.4677, 0.3505], ["Se", "2a", 0.4651, 0.7302, 0.7702], ["Se", "2a", 0.4897, 0.7469, 0.2144]], "relaxed_in": "r²SCAN+rVV10", "starting_structure": "a measured one from the Crystallography Open Database"}, "ground_state": {"method": "r²SCAN+rVV10", "program": "our DFT code", "energy_above_hull_meV_per_atom": 0, "magnetic_order_without_4f_moments": "none"}, "run_times": {"this_property": ["Our DFT code, r²SCAN+rVV10 single point with band energies, 6 runs (14 atoms, 24 k-points): from 20 s (bands at 48 k-points) to 57 s (bands at 320 k-points) on 16 vCPUs (AMD EPYC), summing to 4.0 min.", "BoltzTraP2, band interpolation and Boltzmann transport (14 atoms, 6 bands, 606 irreducible k-points): 25 s on 4 vCPUs (Intel Xeon).", "Together these used 66 vCPU-minutes."]}}